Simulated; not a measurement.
{"formula": "FePd3", "space_group": "Pmmn", "property": "magnetic ground state among collinear orders", "method": {"name": "r²SCAN", "program": "dft", "known_error": "On metals of V to Ni other than oxides and halides in our tests, it told rightly whether a magnet has a net moment or is an antiferromagnet in 82 of 96, made strong magnets' net moments 14% too large on average, and gave moments to 13 of 22 that have no magnetic order. Its competing phases and elements may have used one too. Put on one zero, their energies agreed within 0.13 meV per atom in nine of ten, but about one magnetic run in fifty ended in another state."}, "notes": ["The moments are spins alone, and a site's is that within a sphere whose radius is about 0.4 of its atom's shortest bond.", "A label such as Pd1 counts that element's sites, in the structure's order.", "Moments that are too large can reverse the polarisation's sign, as they do in iron.", "r²SCAN puts the magnetic metals Cr, Fe and Co too low in energy beside many of their compounds, so one that has been made can seem unstable, most of all where that element is among its competing phases.", "In our tests r²SCAN made most magnetic metals' net moments too large, a few by over half. A weak moment can be several times too large, and even a large one may not be real."], "caution": "Some of these results are doubtful; see the notes after them.", "values": {"magnetic_order": "ferromagnetic", "kind_of_order_is_decided_in_this_method": true, "net_moment_μB_per_formula_unit": 4.24, "magnetisation_T": 0.86, "site_moments_μB": {"Fe": 3.54, "Pd1": 0.26, "Pd2": 0.3}, "spin_polarisation_at_fermi_level_percent": -32, "list_of_orders": [{"order": "parallel spins", "energy_meV_per_magnetic_atom": 0}, {"order": "spins opposed in 1/4 of the Fe–Fe pairs at 3.88 Å, 1/4 at 4.71 Å and none at 4.73 Å", "energy_meV_per_magnetic_atom": 90}, {"order": "spins opposed in none of the Fe–Fe pairs at 3.88 Å, all at 4.71 Å and all at 4.73 Å", "energy_meV_per_magnetic_atom": 100}, {"order": "spins opposed in half of the Fe–Fe pairs at 3.88 Å, half at 4.71 Å and none at 4.73 Å", "energy_meV_per_magnetic_atom": 108}, {"order": "spins opposed in all of the Fe–Fe pairs at 3.88 Å, none at 4.71 Å and all at 4.73 Å", "energy_meV_per_magnetic_atom": 132}]}, "measured": ["Measured on FePd3 (Cu3Au type, Pm-3m): ordered moment 2.7 μB (for Fe).", "Measured on FePd3 (ordered, Pm-3m): ordered moment 3.1 μB (for Fe).", "Measured on FePd3 (Cu3Au type, Pm-3m): ordered moment 2.72 μB (for Fe, ordered state).", "Measured on FePd3 (Cu3Au type, Pm-3m): saturation moment per atom 1.06 μB (300 K).", "Measured on Pd3Fe (Cu3Au type, Pm-3m): saturation moment per atom 1.1 μB (polycrystal, atomically ordered, extrapolated to 0 K, magnetisation).", "Measured on FePd3 (Cu3Au type, Pm-3m): saturation moment per atom 1.1 μB (atomically ordered, low temperature).", "Measured on FePd3 (Cu3Au type, Pm-3m): saturation moment per atom 1.09 μB (0 K, ordered state)."], "structure": {"origin_choice": 2, "cell": {"a": 4.412, "b": 5.508, "c": 4.734}, "sites": [["Fe", "2a", 0.25, 0.25, 0.1709], ["Pd", "2b", 0.25, 0.75, 0.1633], ["Pd", "4e", 0.25, 0.001, 0.6715]], "relaxed_in": "r²SCAN", "starting_structure": "a calculated one from the Alexandria database"}, "ground_state": {"method": "r²SCAN", "program": "dft", "energy_above_hull_meV_per_atom": 12}, "notes_on_the_results": {"notes": ["By their coarse meshes of k-points, the list's energies can be several meV off.", "The polarisation is averaged over about 0.1 eV, and is negative since it favours the minority spin.", "Another structure of this formula, one from the Materials Project in space group Pm-3m, lies 10 meV per atom below the crystal.", "This is the lowest state found from 13 collinear starts. The list's distances and energies, per Fe, are from rougher runs with fewer k-points, on the structure relaxed from parallel spins. With the two compared states relaxed and with the full k-points, the best other state of short period lies 98 meV per Fe higher. An order that turns over less often, as with two layers up and two down, lies closer to parallel spins, at +90 meV per Fe in the rougher runs, but isn't counted as the best other state. The list leaves out further states, from +120 up."]}}